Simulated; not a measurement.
{"formula": "(H3O)2SnF6·2H2O", "space_group": "P2_1/c", "property": "relaxed structure and formation energy", "method": {"name": "r²SCAN+rVV10", "program": "dft", "known_error": "On molecular and organic crystals with hydrogen in our tests, none with a Hubbard U, it put 14 formation energies 0.1 eV per atom below their measured enthalpies, and made volumes 5% too small, on average. Its competing phases and elements may have used any of our builds. Put on one zero, their energies agreed within 0.13 meV per atom in nine of ten, but about one magnetic run in fifty ended in another state."}, "notes": ["The values with spin–orbit coupling rest on a further run, with no atom moved. All the others leave it out.", "The hull is built from a list of measured and predicted phases of these elements, in the same method. Most of those were relaxed by a learned potential and then loosely by DFT, which in a few left the potential's cell as it was.", "The formation energy leaves out zero-point energy, which matters with so much hydrogen.", "The cohesive energy is relative to free atoms, and not to free molecules.", "A label such as O1 counts that element's sites, in the structure's order.", "Our list of phases has no other structure of this formula, so none was compared.", "In a crystal of molecules, the gap in r²SCAN+rVV10 was typically 35 to 45% narrower than by G₀W₀ in our tests."], "structure": {"cell": {"a": 6.034, "b": 10.643, "c": 6.85, "beta": 107.54}, "sites": [["Sn", "2a", 0, 0, 0], ["O", "4e", 0.3133, 0.1166, 0.5632], ["O", "4e", 0.3729, 0.7344, 0.3039], ["H", "4e", 0.1995, 0.1183, 0.6408], ["H", "4e", 0.2305, 0.1304, 0.4157], ["H", "4e", 0.2284, 0.7201, 0.7891], ["H", "4e", 0.3717, 0.6628, 0.3943], ["H", "4e", 0.454, 0.1871, 0.6221], ["F", "4e", -0.0048, 0.6046, 0.7398], ["F", "4e", 0.103, 0.1467, 0.182], ["F", "4e", 0.3214, 0.5511, 0.5454]], "relaxed_in": "r²SCAN+rVV10", "before_relaxation": {"source": "a guess, made by putting other elements into another crystal's structure, and relaxing or resizing it with learned potentials", "space_group": "P2_1/c", "cell": {"a": 6.313, "b": 10.633, "c": 6.754, "beta": 105.25}, "sites": [["Sn", "2a", 0, 0, 0], ["O", "4e", 0.2986, 0.1197, 0.5703], ["O", "4e", 0.3948, 0.7406, 0.2921], ["H", "4e", 0.1833, 0.1278, 0.6438], ["H", "4e", 0.2293, 0.1298, 0.4207], ["H", "4e", 0.2608, 0.7098, 0.773], ["H", "4e", 0.3765, 0.6677, 0.3753], ["H", "4e", 0.4369, 0.1878, 0.6284], ["F", "4e", 0.0203, 0.6118, 0.7413], ["F", "4e", 0.1168, 0.1421, 0.1868], ["F", "4e", 0.2992, 0.5498, 0.5024]]}}, "values": {"formation_energy_eV_per_atom": -1.619, "energy_above_hull_meV_per_atom": 0, "cohesive_energy_eV_per_atom": 3.69, "band_gap_eV": 5.76, "gap_is_direct": true, "least_direct_gap_eV": 5.76, "density_g_per_cm3": 2.43, "volume_Å3_per_atom": 9.99, "magnetic_order": "none", "formation_energy_with_spin_orbit_eV_per_atom": -1.618, "band_gap_with_spin_orbit_eV": 5.77, "least_direct_gap_with_spin_orbit_eV": 5.77, "dimensions_of_bonding": 0, "is_polar": false, "nearest_neighbours_Å": {"O–H": 0.98, "H–F": 1.56, "Sn–F": 1.95}, "neighbours": {"Sn": "6 F (2 at 1.95, 2 at 1.98 and 2 at 1.99 Å) [SnF₆ octahedron]", "O1": "3 H (2 at 0.99 and 1 at 1.11 Å)", "O2": "3 H (2 at 0.98 and 1 at 1.31 Å)", "H1, H2 and H4": "1 O at 0.98 to 0.99 Å, facing 1 F at 1.56 to 1.66 Å (O–H···F 169 to 178°)", "H3": "1 O at 0.98 Å, facing 1 F at 1.82 Å (O–H···F 166°)", "H5": "2 O at 1.11 and 1.31 Å (177° apart)", "F1, F2 and F3": "1 H at 1.56 to 1.66 Å (bonded to another atom) and 1 Sn at 1.95 to 1.99 Å"}, "lowest_mixture_of_other_formulas": [{"formula": "(H3O)2SnF6·4H2O", "space_group": "P2_1/c", "share_of_atoms": 0.771, "formation_energy_eV_per_atom": -1.515, "structure_is_by_analogy": true}, {"formula": "(H3O)(HF)F", "space_group": "P2_1/c", "share_of_atoms": 0.133, "formation_energy_eV_per_atom": -1.46, "structure_is_from": "the Materials Project"}, {"formula": "SnF4", "space_group": "I4/mmm", "share_of_atoms": 0.095, "formation_energy_eV_per_atom": -2.673, "structure_is_from": "the Materials Project"}], "energy_above_that_mixture_meV_per_atom": -1}, "notes_on_the_results": {"notes": ["DFT reaches this structure both by itself and after a learned potential has taken the relaxation's first steps. No distortion of lower symmetry was looked for, except any that an order of spins or orbitals brings, so the crystal may be unstable against one.", "The strongest bonds, judged by their lengths, form separate SnF₆ and H₅O₂ groups, and the shortest contact between those is H–F at 1.56 Å. Between atoms other than H it is O–F at 2.56 Å.", "The formation energy is relative to grey Sn, O₂ molecules, H₂ molecules and F₂ molecules.", "The relaxed crystal is itself among the listed phases, one built by analogy with a form of H₁₀SiO₄F₆.", "No moments survive from a start with parallel spins.", "The band gap is direct, at Γ. The valence bands are as high at the zone-boundary point k = (0.5, 0, 0), to within 0.01 eV. Here k is in the reciprocal axes of the conventional cell."]}, "run_times": {"relaxation_and_ground_state": ["The learned potential PET-MAD, first guess at the structure, which DFT may not use (42 atoms): 20 s on 4 vCPUs (AMD EPYC).", "r²SCAN+rVV10 single point, 3 runs (42 atoms): from 6 s (24 k-points, spin-polarised) to 19 s (20 k-points) on 16 vCPUs, summing to 32 s.", "r²SCAN+rVV10 relaxation, 3 runs (42 atoms): from 7 s (12 k-points, 8 steps) to 15 s (24 k-points, 11 steps) on 16 vCPUs (AMD EPYC), summing to 34 s.", "r²SCAN+rVV10 single point with band energies, 2 runs (42 atoms, 24 k-points): 24 s (bands at 10 k-points) and 44 s (bands at 67 k-points) on 16 vCPUs (Intel Xeon).", "r²SCAN+rVV10+SOC single point with band energies (42 atoms, 20 k-points, bands at 14 k-points): 64 s on 16 vCPUs (Intel Xeon).", "Together these used 54 vCPU-minutes."]}}